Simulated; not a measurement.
{"material": "amorphous SiO₂/largely crystalline HfO₂ with an oxide layer of 75% Ca and 25% P", "family": "dipole layers between amorphous silica and largely crystalline hafnia", "design": {"dopant": "P", "codopant": "Ca", "share": 75}, "added_cations_1e14_per_cm2": {"Ca": 5.44, "P": 1.81}, "method": "Learned potentials made this structure. NEP89 quenched the two films, and PET-MAD relaxed them, and then, with every mass set to 25 u, melted the middle of the stack at 5000 K, held it at 3200 K for 4.5 ps, cooled it to 1400 K in 9 ps and then to 100 K, and relaxed it. r²SCAN at 500 eV (PAW, Γ point, dipole correction) then relaxed it for up to 12 steps, towards 0.12 eV/Å. Atoms tagged 0 stayed where the potentials put them, and those tagged 2 moved as one body. The undoped stacks' and crystalline oxides' values were calculated beforehand in the DFT code, with the same PAW files. A threshold shift is the vacuum step of a blank, which is the same stack with a layer of HfO₂, less this stack's. In trials with P alone, no chain of bonds joined the silica to the hafnia in 3 of 16 cells. The shift of such a cell is that of two separate faces with the oxide between them, and not of a bonded gate stack.", "check_against_measurements": "This method missed its check: for six elements, differences between mean shifts were 0.32 V off, where 0.25 was allowed and predicting no change gives 0.44. That supports a large change's direction, and not its size. The other quantities are unchecked. No measured shift was compared for Ca. No measured shift was compared for P.", "limits": "There is no silicon channel, gate metal or fixed charge, and the layer was put at the interface by hand. The potentials have no explicit long-range electrostatics. PET-MAD's energies favour large dipoles more than r²SCAN's do, so it probably exaggerates differences between layers. The slab's free faces can set its gap. The melt's height is fixed by an assumed volume for each oxide, which the added thickness mostly repeats.", "note": "This is one small glass. Its step scatters from glass to glass by 0.6 to 1.2 V, depending on the layer, so only the mean of many is a prediction. A state's shares are as the DFT code divides it among the atoms, and another division would give other shares.", "zero_of_the_shifts": "The blank only adds HfO₂ to HfO₂, which should shift nothing, yet its vacuum step lies 0.26 ± 0.05 V from that of the stack with no layer, for an unknown cause. So the zero of these shifts is unsure by about that much, and those from the blank were mostly more negative than the measured ones.", "threshold_shift_of_all_cells_V": {"mean": -0.69, "standard_error": 0.088, "cells": 128, "mean_from_the_stack_with_no_layer": -0.425}, "r2SCAN": {"vacuum_step_hafnia_less_silica_eV": 1.138, "slab_gap_eV": 2.93, "highest_filled_state_shares": {"Si": 0.0, "O": 0.95, "Hf": 0.05, "Ca": 0.0, "P": 0.0}, "lowest_empty_state_shares": {"Si": 0.27, "O": 0.66, "Hf": 0.0, "Ca": 0.07, "P": 0.0}, "threshold_shift_V": -2.379, "largest_force_left_eV_per_angstrom": 0.45, "dopants": {"Ca": {"effective_coordination_number": 4.65, "oxygen_bond_angstrom": 2.368, "share_of_its_oxygens_on_Si": 0.41, "share_of_its_oxygens_on_Hf": 0.56}, "P": {"effective_coordination_number": 3.96, "oxygen_bond_angstrom": 1.539, "share_of_its_oxygens_on_Si": 0.0, "share_of_its_oxygens_on_Hf": 0.75}}, "Si_O_Si_bridges": 41, "oxygens_on_one_Si": 14, "O_O_bonds": 0}, "structure_from_the_learned_potentials": {"cell_angstrom": [10.5, 10.5, 29.0], "elements": "Si Si O O O O Si Si O Si Si Si O O Si O O O O O Si Si Si O Si Si O O Si Si O Si O O O O O Si Si O O O O O O O O O O O Si O Si O O O Si O O O Si O O O O O O O O Si Si O O O O O Hf Hf Hf O O O Hf O O O O O Hf O Hf O Hf O O O O Hf O O Hf O Hf Hf Hf O O Hf Hf O Hf O O O O O Hf O O O O O Hf Hf Hf O Hf O Hf O O O O O O Hf O O O O O Hf O Hf Ca O O O Ca Ca P Ca Ca O P O O O O O Ca O O", "tags": "1110111010001000001010101001111100010000111001100100101001011110011001011121111112121222212121211222122211121122221211122121211222111122222211211111111111111111111", "positions_angstrom": [[2.999, 0.411, 12.178], [8.278, 0.974, 9.205], [1.878, 5.688, 9.496], [2.651, 1.291, 7.197], [2.104, 0.853, 13.423], [6.968, 0.681, 12.212], [6.025, 10.211, 13.088], [8.625, 1.405, 6.088], [3.424, 7.135, 11.55], [2.862, 2.906, 7.128], [1.826, 6.92, 8.48], [10.411, 3.842, 6.038], [0.763, 7.516, 12.001], [6.499, 3.457, 7.361], [7.624, 4.631, 7.405], [4.256, 3.054, 6.206], [7.015, 5.874, 6.581], [8.949, 10.359, 5.665], [7.082, 4.044, 11.569], [7.37, 8.236, 5.54], [0.818, 1.766, 13.839], [3.783, 0.12, 7.235], [2.684, 4.371, 9.915], [3.461, 9.398, 6.204], [7.133, 7.722, 11.59], [7.291, 8.768, 8.746], [8.755, 1.414, 7.731], [6.053, 6.588, 11.074], [7.672, 6.5, 14.935], [7.894, 3.774, 10.178], [10.155, 0.955, 14.563], [6.525, 4.509, 13.055], [2.096, 7.242, 5.334], [6.136, 8.044, 7.856], [7.091, 1.838, 5.602], [10.302, 4.73, 12.438], [9.135, 4.276, 6.951], [0.604, 6.722, 5.822], [6.324, 7.329, 6.392], [3.176, 3.6, 8.586], [0.12, 2.112, 12.326], [9.196, 7.063, 15.068], [7.337, 2.264, 9.735], [7.843, 4.937, 8.969], [9.776, 2.42, 5.456], [7.689, 8.184, 10.142], [1.659, 8.143, 9.578], [1.421, 3.504, 6.621], [3.222, 7.095, 7.657], [7.712, 5.501, 13.615], [3.409, 7.758, 6.179], [8.639, 8.682, 7.787], [4.617, 6.016, 11.56], [4.869, 7.239, 5.67], [3.11, 1.312, 10.862], [10.0, 7.893, 5.557], [8.78, 8.806, 6.138], [2.288, 9.54, 11.575], [7.026, 10.352, 8.994], [8.514, 7.575, 12.392], [0.146, 3.511, 11.485], [6.266, 3.471, 14.245], [1.604, 3.56, 10.785], [5.224, 0.85, 7.01], [3.758, 9.966, 8.696], [9.476, 3.494, 10.368], [4.058, 4.788, 10.645], [0.204, 5.249, 5.201], [0.657, 6.54, 7.439], [2.061, 7.968, 11.22], [5.748, 2.313, 6.489], [9.471, 0.475, 10.121], [5.071, 5.287, 12.942], [1.513, 3.604, 17.462], [7.848, 2.462, 23.793], [6.057, 0.083, 17.536], [1.706, 4.719, 15.601], [5.928, 3.983, 16.163], [9.195, 5.826, 17.423], [5.006, 5.54, 17.637], [4.549, 7.892, 16.735], [2.598, 5.966, 23.787], [0.08, 7.704, 19.615], [10.29, 2.465, 23.736], [3.799, 3.778, 15.922], [7.85, 5.96, 23.788], [2.591, 9.466, 23.791], [10.243, 7.717, 21.78], [8.994, 7.714, 23.366], [0.1, 7.247, 17.647], [6.408, 9.462, 22.266], [2.307, 9.292, 17.219], [8.995, 0.711, 23.368], [3.224, 3.875, 19.32], [7.521, 4.208, 21.977], [6.214, 9.341, 20.157], [5.272, 3.025, 17.912], [3.742, 0.713, 23.366], [4.994, 0.712, 21.782], [7.523, 0.709, 21.98], [5.162, 4.358, 19.662], [4.994, 7.711, 21.779], [3.742, 7.715, 23.363], [3.744, 4.214, 23.368], [10.196, 0.466, 19.7], [8.774, 1.391, 18.708], [8.912, 6.55, 19.421], [1.158, 5.967, 22.26], [6.155, 8.974, 16.321], [9.077, 9.188, 19.659], [6.408, 5.961, 22.265], [7.522, 7.713, 21.978], [4.994, 4.212, 21.783], [10.245, 0.713, 21.78], [3.068, 0.771, 18.617], [10.291, 5.966, 23.733], [10.1, 6.475, 13.227], [9.723, 4.244, 18.508], [0.828, 2.273, 20.134], [2.272, 7.717, 21.972], [2.273, 0.716, 21.975], [7.423, 2.761, 16.774], [6.407, 2.459, 22.266], [6.86, 1.651, 18.37], [1.155, 9.466, 22.261], [1.114, 6.0, 20.141], [3.294, 2.702, 17.555], [10.286, 9.466, 23.736], [1.158, 2.465, 22.263], [2.597, 2.466, 23.792], [10.261, 4.792, 16.061], [1.279, 6.293, 14.396], [6.538, 7.571, 14.869], [1.155, 9.438, 20.11], [5.033, 9.462, 23.734], [8.995, 4.21, 23.364], [5.039, 2.462, 23.74], [5.04, 5.966, 23.739], [7.843, 9.462, 23.799], [2.273, 4.215, 21.977], [7.429, 5.462, 16.215], [0.978, 4.111, 19.422], [10.244, 4.211, 21.778], [7.357, 7.853, 19.532], [5.315, 0.874, 10.337], [7.373, 7.938, 17.558], [6.211, 10.177, 14.665], [1.29, 3.136, 14.499], [9.114, 0.307, 12.421], [1.717, 0.123, 9.491], [2.118, 0.249, 17.485], [1.173, 7.959, 15.912], [3.918, 9.286, 19.898], [2.488, 1.194, 16.323], [3.962, 6.718, 17.564], [6.278, 6.015, 20.092], [6.149, 8.767, 12.318], [6.294, 2.699, 20.09], [0.627, 0.563, 17.831], [2.711, 6.256, 16.768], [9.814, 2.476, 16.725], [4.502, 0.136, 12.648], [3.658, 7.196, 18.959]]}, "structure_after_r2SCAN": {"cell_angstrom": [10.5, 10.5, 29.0], "elements": "Si Si O O O O Si Si O Si Si Si O O Si O O O O O Si Si Si O Si Si O O Si Si O Si O O O O O Si Si O O O O O O O O O O O Si O Si O O O Si O O O Si O O O O O O O O Si Si O O O O O Hf Hf Hf O O O Hf O O O O O Hf O Hf O Hf O O O O Hf O O Hf O Hf Hf Hf O O Hf Hf O Hf O O O O O Hf O O O O O Hf Hf Hf O Hf O Hf O O O O O O Hf O O O O O Hf O Hf Ca O O O Ca Ca P Ca Ca O P O O O O O Ca O O", "tags": "1110111010001000001010101001111100010000111001100100101001011110011001011121111112121222212121211222122211121122221211122121211222111122222211211111111111111111111", "positions_angstrom": [[2.962, 0.132, 12.475], [8.251, 0.983, 9.215], [1.887, 5.66, 9.476], [2.651, 1.291, 7.197], [1.776, 0.525, 13.474], [6.48, 0.805, 12.176], [5.89, 10.132, 13.14], [8.625, 1.405, 6.088], [3.372, 6.984, 11.597], [2.862, 2.906, 7.128], [1.826, 6.92, 8.48], [10.411, 3.842, 6.038], [0.688, 7.33, 11.966], [6.499, 3.457, 7.361], [7.624, 4.631, 7.405], [4.256, 3.054, 6.206], [7.015, 5.874, 6.581], [8.949, 10.359, 5.665], [7.137, 4.01, 11.561], [7.37, 8.236, 5.54], [0.72, 1.72, 13.766], [3.783, 0.12, 7.235], [2.67, 4.342, 9.923], [3.461, 9.398, 6.204], [7.084, 7.686, 11.553], [7.291, 8.768, 8.746], [8.755, 1.414, 7.731], [5.988, 6.564, 11.027], [7.621, 6.389, 14.956], [7.904, 3.759, 10.152], [9.932, 1.186, 14.538], [6.559, 4.413, 13.066], [2.096, 7.242, 5.334], [6.136, 8.044, 7.856], [7.091, 1.838, 5.602], [10.256, 4.619, 12.347], [9.135, 4.276, 6.951], [0.604, 6.722, 5.822], [6.324, 7.329, 6.392], [3.176, 3.6, 8.586], [0.07, 2.006, 12.219], [9.142, 6.958, 15.083], [7.295, 2.278, 9.692], [7.843, 4.937, 8.969], [9.776, 2.42, 5.456], [7.678, 8.12, 10.109], [1.67, 8.102, 9.604], [1.421, 3.504, 6.621], [3.222, 7.095, 7.657], [7.765, 5.366, 13.642], [3.409, 7.758, 6.179], [8.639, 8.682, 7.787], [4.611, 5.93, 11.582], [4.869, 7.239, 5.67], [3.264, 1.088, 11.218], [10.0, 7.893, 5.557], [8.78, 8.806, 6.138], [2.306, 9.352, 11.649], [7.026, 10.352, 8.994], [8.418, 7.45, 12.385], [0.128, 3.412, 11.407], [6.26, 3.35, 14.212], [1.597, 3.436, 10.702], [5.224, 0.85, 7.01], [3.758, 9.966, 8.696], [9.486, 3.425, 10.252], [4.045, 4.691, 10.675], [0.204, 5.249, 5.201], [0.657, 6.54, 7.439], [2.01, 7.813, 11.264], [5.748, 2.313, 6.489], [9.344, 0.488, 10.23], [5.124, 5.221, 12.941], [1.393, 3.342, 17.377], [7.518, 2.045, 23.793], [5.644, -0.024, 17.368], [1.591, 4.489, 15.546], [5.782, 3.84, 16.14], [9.114, 5.379, 17.381], [4.934, 5.435, 17.306], [4.29, 7.735, 16.37], [2.268, 5.549, 23.787], [-0.262, 7.303, 19.635], [9.959, 2.047, 23.736], [3.692, 3.506, 15.845], [7.52, 5.543, 23.788], [2.261, 9.048, 23.791], [9.913, 7.3, 21.779], [8.664, 7.296, 23.366], [-0.028, 6.815, 17.673], [6.077, 9.044, 22.266], [2.108, 9.041, 17.318], [8.665, 0.294, 23.368], [3.011, 3.559, 19.27], [7.19, 3.791, 21.976], [5.909, 8.984, 20.147], [5.098, 2.875, 17.895], [3.411, 0.296, 23.366], [4.664, 0.294, 21.781], [7.193, 0.292, 21.98], [4.928, 3.954, 19.725], [4.664, 7.294, 21.779], [3.412, 7.297, 23.363], [3.414, 3.796, 23.368], [9.899, 0.083, 19.697], [8.481, 0.95, 18.627], [8.566, 6.186, 19.242], [0.828, 5.549, 22.26], [5.944, 8.85, 16.195], [8.757, 8.784, 19.66], [6.078, 5.543, 22.265], [7.192, 7.296, 21.978], [4.664, 3.795, 21.783], [9.915, 0.296, 21.78], [2.8, 0.583, 18.629], [9.96, 5.548, 23.733], [9.994, 6.325, 13.224], [9.603, 3.817, 18.446], [0.538, 1.887, 20.117], [1.942, 7.3, 21.972], [1.943, 0.299, 21.975], [7.254, 2.599, 16.801], [6.077, 2.042, 22.266], [6.605, 1.395, 18.306], [0.825, 9.049, 22.261], [0.795, 5.591, 20.136], [3.148, 2.428, 17.459], [9.956, 9.049, 23.736], [0.828, 2.048, 22.263], [2.266, 2.048, 23.792], [10.128, 4.426, 15.898], [1.143, 6.108, 14.383], [6.453, 7.411, 14.781], [0.821, 9.046, 20.081], [4.702, 9.044, 23.734], [8.665, 3.793, 23.364], [4.708, 2.044, 23.74], [4.71, 5.548, 23.739], [7.513, 9.045, 23.799], [1.942, 3.798, 21.976], [7.361, 5.319, 16.194], [0.847, 3.711, 19.411], [9.914, 3.794, 21.778], [7.008, 7.515, 19.468], [5.282, 0.907, 10.276], [6.968, 7.902, 17.536], [6.605, 10.062, 14.577], [1.465, 3.046, 14.2], [8.699, 0.608, 12.608], [1.807, 0.072, 9.739], [1.878, 0.004, 17.509], [1.004, 7.696, 15.988], [3.648, 9.079, 19.857], [2.253, 0.898, 16.305], [3.874, 6.573, 17.322], [5.984, 5.61, 20.067], [6.117, 8.811, 12.182], [6.012, 2.266, 20.086], [0.375, 0.27, 17.819], [2.558, 6.019, 16.704], [9.587, 2.132, 16.726], [4.251, -0.295, 13.336], [3.72, 7.078, 18.73]]}, "run_times": ["melt and quench of 2 cells with the learned potential PET-MAD, 64 runs (163 atoms): 2,156 to 5,299 s each on 4 vCPUs (AMD EPYC, Intel Xeon).", "r²SCAN relaxation, 128 runs (163 atoms): 114 to 1,486 s each on 16 vCPUs (AMD EPYC, Intel Xeon).", "HSE06 single point, 4 runs (163 atoms): 415 to 686 s each on 16 vCPUs (AMD EPYC, Intel Xeon)."]}